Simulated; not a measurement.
{"material": "amorphous SiO₂/largely crystalline HfO₂ with an oxide layer of 75% Sr and 25% Eu", "family": "dipole layers between amorphous silica and largely crystalline hafnia", "design": {"dopant": "Eu", "codopant": "Sr", "share": 75}, "added_cations_1e14_per_cm2": {"Eu": 1.81, "Sr": 5.44}, "method": "Learned potentials made this structure. NEP89 quenched the two films, and PET-MAD relaxed them, and then, with every mass set to 25 u, melted the middle of the stack at 5000 K, held it at 3200 K for 4.5 ps, cooled it to 1400 K in 9 ps and then to 100 K, and relaxed it. r²SCAN in VASP at 420 eV (PAW, Γ point, dipole correction) then relaxed it for up to 12 steps, towards 0.12 eV/Å. Atoms tagged 0 stayed where the potentials put them, and those tagged 2 moved as one body. A threshold shift is the vacuum step of a blank, which is the same stack with a layer of HfO₂, less this stack's. The learned potential is poor for open 4f shells, so it melted Y in place of Eu, and only the DFT relaxation tells the two apart. There Eu is trivalent, with its 4f electrons held in the core, so their levels are left out of the gap. Our DFT code has no PAW file of Eu, Gd or Yb with 4f in the core, so VASP calculated these cells. The undoped ones are our DFT code's.", "check_against_measurements": "This method missed its check: for six elements, differences between mean shifts were 0.32 V off, where 0.25 was allowed and predicting no change gives 0.44. That supports a large change's direction, and not its size. The other quantities are unchecked. No measured shift was compared for Eu. Measured with Sr alone, in other stacks: the most negative of five caps of unknown dose (Kirsch et al., Applied Physics Letters, 2008), whose shifts were 0.25 to 0.6 V in size (Sivasubramani et al., VLSI Symposium 2007).", "limits": "There is no silicon channel, gate metal or fixed charge, and the layer was put at the interface by hand. The potentials have no explicit long-range electrostatics. PET-MAD's energies favour large dipoles more than r²SCAN's do, so it probably exaggerates differences between layers. The slab's free faces can set its gap. The melt's height is fixed by an assumed volume for each oxide, which the added thickness mostly repeats.", "note": "This is one small glass. Its step scatters from glass to glass by 0.6 to 1.2 V, depending on the layer, so only the mean of many is a prediction. A state's shares are of its weight inside VASP's PAW spheres, and another division would give other shares.", "zero_of_the_shifts": "The blank only adds HfO₂ to HfO₂, which should shift nothing, yet its vacuum step lies 0.26 ± 0.05 V from that of the stack with no layer, for an unknown cause. So the zero of these shifts is unsure by about that much, and those from the blank were mostly more negative than the measured ones.", "threshold_shift_of_all_cells_V": {"mean": -1.008, "standard_error": 0.083, "cells": 128, "mean_from_the_stack_with_no_layer": -0.743}, "r2SCAN": {"vacuum_step_hafnia_less_silica_eV": -0.167, "slab_gap_eV": 3.919, "highest_filled_state_shares": {"Si": 0.0, "O": 0.9, "Hf": 0.04, "Eu": 0.04, "Sr": 0.02}, "lowest_empty_state_shares": {"Si": 0.13, "O": 0.4, "Hf": 0.13, "Eu": 0.02, "Sr": 0.32}, "threshold_shift_V": -1.46, "largest_force_left_eV_per_angstrom": 0.267, "dopants": {"Eu": {"effective_coordination_number": 5.74, "oxygen_bond_angstrom": 2.257, "share_of_its_oxygens_on_Si": 0.0, "share_of_its_oxygens_on_Hf": 1.0}, "Sr": {"effective_coordination_number": 4.27, "oxygen_bond_angstrom": 2.509, "share_of_its_oxygens_on_Si": 0.55, "share_of_its_oxygens_on_Hf": 0.6}}, "Si_O_Si_bridges": 43, "oxygens_on_one_Si": 10, "O_O_bonds": 0}, "structure_from_the_learned_potentials": {"cell_angstrom": [10.5, 10.5, 29.0], "elements": "Si Si O O Si O O Si O Si Si Si O O O O Si Si O O O O Si O O O O O Si O Si O O O O O Si O Si O Si O O O O O O O O O Si O Si Si Si Si O Si O O O O O Si Si O O O O O O Si O O O O O O Hf O O O O O Hf O O Hf O Hf O O Hf O O O Hf Hf O Hf Hf O O Hf O O O O Hf Hf O Hf Hf Hf O O O O Hf O O O O O O O Hf O Hf Hf O O Hf O O O O Hf Hf Hf O Hf O O O O O O Eu Sr O Sr Sr Sr O O O Sr Eu Sr O", "tags": "10011110111001011101001010100101101010011100011111101000111000010011101011221221211222222111112112122221121222212121111222111111212221212121112211111111111111111", "positions_angstrom": [[6.244, 4.89, 11.835], [10.06, 7.42, 6.222], [2.42, 7.739, 7.361], [3.551, 8.036, 9.688], [0.226, 9.153, 11.418], [0.366, 3.363, 9.26], [3.951, 4.144, 9.986], [6.4, 3.985, 6.769], [4.22, 9.584, 12.112], [0.93, 4.998, 12.848], [6.306, 1.855, 12.212], [7.18, 6.887, 5.916], [9.618, 8.591, 7.274], [2.531, 0.75, 13.315], [2.889, 2.609, 8.285], [0.546, 9.863, 9.982], [9.631, 2.604, 10.065], [7.837, 4.9, 9.413], [6.654, 5.325, 5.826], [8.597, 3.824, 10.292], [2.307, 5.9, 5.565], [6.117, 7.909, 5.186], [3.426, 4.654, 11.428], [0.992, 3.598, 6.759], [2.082, 4.048, 12.107], [8.722, 7.001, 5.356], [5.86, 1.284, 16.396], [6.251, 1.048, 8.333], [8.091, 9.01, 7.639], [4.71, 4.607, 12.368], [3.432, 8.661, 8.211], [2.63, 0.762, 10.574], [1.671, 8.306, 11.625], [0.709, 1.144, 8.206], [8.707, 1.555, 9.162], [4.889, 4.062, 7.338], [10.084, 6.599, 10.44], [2.571, 5.163, 8.039], [4.986, 8.916, 5.81], [1.028, 6.823, 9.666], [1.702, 0.28, 9.292], [9.589, 8.031, 11.045], [0.806, 8.001, 5.318], [0.138, 6.085, 6.983], [6.625, 2.439, 6.188], [4.689, 1.709, 12.073], [6.879, 0.812, 11.006], [6.48, 5.358, 10.235], [0.024, 9.792, 12.841], [8.898, 6.151, 9.432], [2.311, 7.331, 10.51], [2.778, 10.134, 8.204], [2.426, 5.89, 15.333], [1.266, 2.675, 8.094], [3.678, 4.028, 8.405], [6.469, 0.862, 6.708], [3.153, 6.248, 11.309], [3.503, 0.546, 12.022], [6.799, 3.378, 11.948], [7.447, 4.266, 7.968], [7.717, 10.283, 6.652], [4.834, 8.659, 7.417], [3.55, 8.438, 5.124], [7.4, 0.685, 9.458], [1.484, 5.181, 6.814], [7.299, 7.582, 7.402], [10.103, 1.918, 11.376], [7.702, 9.553, 9.162], [6.874, 1.606, 13.698], [5.354, 0.035, 5.783], [10.491, 5.666, 11.702], [2.321, 7.546, 5.746], [5.304, 5.648, 18.71], [7.863, 4.247, 20.132], [3.628, 4.277, 23.825], [6.074, 7.772, 23.873], [7.733, 0.723, 20.259], [6.393, 6.02, 22.061], [7.51, 0.772, 22.34], [10.443, 4.381, 19.931], [3.673, 6.017, 21.864], [5.46, 2.871, 19.179], [2.333, 7.732, 20.267], [8.927, 9.519, 21.864], [7.511, 4.271, 22.347], [8.881, 7.772, 23.821], [3.627, 0.773, 23.816], [2.262, 7.769, 22.342], [6.069, 0.767, 23.866], [1.167, 7.7, 17.857], [4.54, 0.473, 19.144], [8.593, 3.8, 15.566], [9.06, 9.53, 19.791], [10.24, 7.848, 19.416], [8.875, 0.774, 23.817], [2.337, 9.315, 18.041], [8.567, 8.94, 16.127], [10.175, 6.02, 23.45], [10.445, 5.807, 17.716], [2.262, 4.271, 22.347], [4.927, 9.518, 23.444], [6.392, 2.522, 22.058], [1.147, 9.52, 22.062], [1.34, 4.298, 18.365], [10.152, 0.665, 19.504], [6.072, 4.267, 23.876], [3.958, 5.505, 15.227], [8.921, 2.525, 21.864], [4.924, 6.018, 23.452], [2.259, 0.772, 22.345], [3.672, 2.528, 21.866], [9.192, 6.007, 19.648], [7.514, 7.769, 22.346], [9.922, 5.179, 15.715], [1.143, 6.019, 22.055], [7.904, 9.485, 18.1], [1.554, 4.668, 16.055], [7.792, 7.715, 20.222], [3.644, 2.33, 19.69], [8.879, 4.277, 23.822], [3.675, 9.517, 21.86], [1.142, 2.52, 22.055], [2.347, 0.804, 20.267], [4.743, 8.071, 19.508], [2.712, 2.712, 17.934], [2.478, 6.086, 18.24], [9.269, 2.563, 19.597], [7.892, 5.894, 18.095], [10.174, 9.519, 23.451], [3.724, 6.232, 19.761], [0.824, 7.768, 23.872], [0.818, 0.772, 23.874], [4.924, 2.52, 23.451], [10.496, 2.866, 17.954], [0.822, 4.268, 23.872], [2.719, 4.255, 20.111], [3.631, 7.771, 23.815], [3.337, 9.515, 19.743], [10.173, 2.52, 23.449], [6.677, 4.202, 18.284], [6.173, 3.914, 16.372], [7.454, 2.065, 15.591], [6.398, 9.518, 22.053], [8.921, 6.022, 21.864], [9.081, 6.925, 15.331], [6.751, 8.087, 16.256], [1.732, 6.099, 13.783], [8.67, 0.415, 15.606], [6.474, 0.848, 18.439], [2.205, 8.839, 13.906], [0.032, 4.188, 13.879], [4.054, 3.057, 15.834], [0.953, 0.75, 17.584], [5.924, 8.189, 11.18], [6.711, 6.188, 12.638], [10.398, 8.982, 16.907], [1.988, 7.341, 15.935], [6.489, 5.996, 15.074], [6.504, 7.591, 18.381], [0.181, 1.618, 13.464], [7.918, 2.48, 18.042]]}, "structure_after_r2SCAN": {"cell_angstrom": [10.5, 10.5, 29.0], "elements": "Si Si O O Si O O Si O Si Si Si O O O O Si Si O O O O Si O O O O O Si O Si O O O O O Si O Si O Si O O O O O O O O O Si O Si Si Si Si O Si O O O O O Si Si O O O O O O Si O O O O O O Hf O O O O O Hf O O Hf O Hf O O Hf O O O Hf Hf O Hf Hf O O Hf O O O O Hf Hf O Hf Hf Hf O O O O Hf O O O O O O O Hf O Hf Hf O O Hf O O O O Hf Hf Hf O Hf O O O O O O Eu Sr O Sr Sr Sr O O O Sr Eu Sr O", "tags": "10011110111001011101001010100101101010011100011111101000111000010011101011221221211222222111112112122221121222212121111222111111212221212121112211111111111111111", "positions_angstrom": [[6.213, 4.844, 11.778], [10.06, 7.42, 6.222], [2.42, 7.739, 7.361], [3.533, 8.042, 9.686], [0.24, 9.079, 11.418], [0.347, 3.371, 9.241], [4.033, 4.087, 9.96], [6.4, 3.985, 6.769], [4.173, 9.515, 12.192], [0.898, 4.805, 12.66], [6.285, 1.764, 12.173], [7.18, 6.887, 5.916], [9.618, 8.591, 7.274], [2.526, 0.704, 13.42], [2.889, 2.609, 8.285], [0.563, 9.801, 9.984], [9.636, 2.564, 10.041], [7.847, 4.848, 9.416], [6.654, 5.325, 5.826], [8.582, 3.765, 10.318], [2.307, 5.9, 5.565], [6.117, 7.909, 5.186], [3.411, 4.569, 11.372], [0.992, 3.598, 6.759], [2.064, 3.872, 11.92], [8.722, 7.001, 5.356], [5.686, 0.666, 16.053], [6.251, 1.048, 8.333], [8.091, 9.01, 7.639], [4.678, 4.604, 12.348], [3.432, 8.661, 8.211], [2.625, 0.696, 10.621], [1.662, 8.207, 11.64], [0.709, 1.144, 8.206], [8.704, 1.558, 9.099], [4.889, 4.062, 7.338], [10.097, 6.572, 10.355], [2.571, 5.163, 8.039], [4.986, 8.916, 5.81], [1.015, 6.871, 9.572], [1.698, 0.258, 9.314], [9.584, 7.972, 11.023], [0.806, 8.001, 5.318], [0.138, 6.085, 6.983], [6.625, 2.439, 6.188], [4.661, 1.643, 12.126], [6.839, 0.787, 10.93], [6.472, 5.274, 10.196], [0.016, 9.686, 12.851], [8.893, 6.099, 9.386], [2.301, 7.296, 10.464], [2.778, 10.134, 8.204], [2.308, 5.402, 15.21], [1.266, 2.675, 8.094], [3.678, 4.028, 8.405], [6.469, 0.862, 6.708], [3.084, 6.137, 11.195], [3.457, 0.479, 12.096], [6.738, 3.321, 12.005], [7.447, 4.266, 7.968], [7.717, 10.283, 6.652], [4.834, 8.659, 7.417], [3.55, 8.438, 5.124], [7.417, 0.672, 9.419], [1.484, 5.181, 6.814], [7.299, 7.582, 7.402], [10.135, 1.798, 11.297], [7.729, 9.548, 9.154], [6.974, 1.293, 13.523], [5.354, 0.035, 5.783], [10.528, 5.574, 11.542], [2.321, 7.546, 5.746], [5.089, 4.914, 18.468], [7.635, 3.522, 19.86], [3.418, 3.559, 23.544], [5.864, 7.054, 23.591], [7.547, 0.024, 19.986], [6.183, 5.302, 21.779], [7.3, 0.054, 22.059], [10.22, 3.683, 19.695], [3.462, 5.298, 21.583], [5.226, 2.166, 18.855], [2.096, 7.031, 19.956], [8.717, 8.801, 21.582], [7.301, 3.553, 22.065], [8.671, 7.054, 23.54], [3.417, 0.054, 23.534], [2.052, 7.051, 22.061], [5.859, 0.049, 23.584], [0.99, 7.036, 17.793], [4.302, -0.223, 18.867], [8.722, 3.07, 15.338], [8.879, 8.831, 19.535], [10.021, 7.118, 19.289], [8.665, 0.056, 23.536], [2.097, 8.692, 17.83], [8.387, 8.315, 15.938], [9.965, 5.301, 23.168], [10.265, 5.159, 17.529], [2.052, 3.553, 22.065], [4.717, 8.8, 23.163], [6.182, 1.804, 21.777], [0.937, 8.802, 21.781], [1.129, 3.6, 18.148], [9.946, -0.033, 19.232], [5.862, 3.549, 23.595], [3.832, 4.97, 15.19], [8.711, 1.807, 21.583], [4.714, 5.3, 23.171], [2.049, 0.054, 22.064], [3.462, 1.81, 21.585], [8.976, 5.31, 19.408], [7.303, 7.051, 22.065], [9.791, 4.65, 15.522], [0.933, 5.301, 21.774], [7.71, 8.769, 17.874], [1.375, 4.142, 15.778], [7.571, 7.005, 19.964], [3.42, 1.624, 19.405], [8.669, 3.559, 23.541], [3.465, 8.799, 21.579], [0.932, 1.802, 21.774], [2.141, 0.111, 20.009], [4.486, 7.349, 19.251], [2.497, 2.046, 17.655], [2.275, 5.373, 18.0], [9.07, 1.849, 19.345], [7.696, 5.183, 17.832], [9.964, 8.801, 23.17], [3.519, 5.518, 19.501], [0.614, 7.05, 23.591], [0.608, 0.054, 23.592], [4.714, 1.802, 23.17], [10.3, 2.179, 17.735], [0.612, 3.55, 23.591], [2.488, 3.537, 19.851], [3.421, 7.052, 23.533], [3.124, 8.837, 19.496], [9.963, 1.802, 23.168], [6.475, 3.506, 18.067], [6.142, 3.268, 16.096], [7.363, 1.526, 15.502], [6.188, 8.8, 21.771], [8.711, 5.304, 21.582], [8.886, 6.352, 15.16], [6.534, 7.551, 15.954], [1.765, 5.789, 13.639], [8.515, -0.203, 15.492], [6.256, 0.105, 18.12], [2.195, 8.604, 13.954], [-0.097, 4.013, 13.604], [3.893, 2.408, 15.526], [0.688, 0.058, 17.247], [6.098, 8.313, 11.448], [6.712, 6.129, 12.583], [10.15, 8.273, 16.851], [1.835, 6.815, 15.863], [6.283, 5.426, 14.884], [6.277, 6.905, 18.109], [-0.1, 1.506, 13.496], [7.735, 1.792, 17.76]]}, "run_times": ["melt and quench of 2 cells with the learned potential PET-MAD, 64 runs (161 atoms): 1,931 to 5,747 s each on 4 vCPUs (AMD EPYC, Intel Xeon).", "r²SCAN relaxation in VASP, 128 runs (161 atoms): 1,063 to 5,224 s each on 16 vCPUs (AMD EPYC, Intel Xeon).", "HSE06 single point in VASP, 4 runs (161 atoms): 1,303 to 2,457 s each on 16 vCPUs (AMD EPYC, Intel Xeon)."]}